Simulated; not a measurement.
{"formula": "MnInO3", "space_group": "P6_3cm", "property": "electric field gradients and quadrupole couplings", "method": {"name": "r²SCAN+U (U = 1.7 eV on Mn)", "program": "dft", "known_error": "In our tests on 74 crystals, none a known magnet or with a U, 83 quadrupole couplings lay typically 10% from the measured ones, but small ones can be far off, and in four salts with nearly degenerate d orbitals Fe's Mössbauer splittings were mostly 1.6 to 3 times too large."}, "notes": ["The gradients are for atoms at rest. Vzz is the tensor's principal value of largest size. A coupling is the size of eQVzz/h, for the isotope's tabulated quadrupole moment Q (Stone, IAEA, INDC(NDS)-0833, 2021). A site's number counts its element's sites in the structure's order.", "Spin–orbit coupling is left out, which can move the gradients at and beside In. In our tests it moved some heavy elements' by next to nothing, and Bi's in Bi₂Se₃ by over half.", "The remaining notes are on the crystal's structure and ground state.", "In our tests on oxides, the gap in r²SCAN with a U missed measured ones by 0.5 eV on average, and was about as often too wide as too narrow.", "r²SCAN+U can choose the wrong magnetic order, or give one to a crystal that really has none."], "caution": "The crystal's structure or ground state is in some doubt; see the notes after the results.", "structure": {"cell": {"a": 5.912, "c": 11.479}, "sites": [["Mn", "6c", 0.3347, 0, 0], ["In", "2a", 0, 0, 0.2281], ["In", "4b", "1/3", "2/3", 0.2633], ["O", "2a", 0, 0, 0.0259], ["O", "4b", "1/3", "2/3", 0.4832], ["O", "6c", 0.3098, 0, 0.8348], ["O", "6c", 0.3589, 0, 0.1646]], "relaxed_in": "r²SCAN+U (U = 1.7 eV on Mn)", "starting_structure": "a calculated one from the Materials Project"}, "values": {"sites": {"Mn": {"Vzz_1e21_V_per_m2": 4.94, "asymmetry": 0.04, "isotope": "55Mn", "quadrupole_coupling_size_MHz": 39.4, "highest_NQR_line_MHz": 11.8}, "In1": {"Vzz_1e21_V_per_m2": 2.39, "asymmetry": 0.03, "Vzz_axis": "along c (towards a neighbouring O)", "isotope": "115In", "quadrupole_coupling_size_MHz": 44.6, "highest_NQR_line_MHz": 7.43}, "In2": {"Vzz_1e21_V_per_m2": 7.98, "asymmetry": 0.0, "Vzz_axis": "along c", "isotope": "115In", "quadrupole_coupling_size_MHz": 149, "highest_NQR_line_MHz": 24.8}, "O1": {"Vzz_1e21_V_per_m2": -4.57, "asymmetry": 0.0, "isotope": "17O", "quadrupole_coupling_size_MHz": 2.83, "highest_NQR_line_MHz": 0.849}, "O2": {"Vzz_1e21_V_per_m2": -6.53, "asymmetry": 0.03, "isotope": "17O", "quadrupole_coupling_size_MHz": 4.04, "highest_NQR_line_MHz": 1.21}, "O3": {"Vzz_1e21_V_per_m2": 2.53, "asymmetry": 0.15, "isotope": "17O", "quadrupole_coupling_size_MHz": 1.57, "highest_NQR_line_MHz": 0.468}, "O4": {"Vzz_1e21_V_per_m2": 2.75, "asymmetry": 0.48, "isotope": "17O", "quadrupole_coupling_size_MHz": 1.7, "highest_NQR_line_MHz": 0.491}}}, "ground_state": {"method": "r²SCAN+U", "program": "dft", "energy_above_hull_meV_per_atom": 0, "magnetic_order": "ferrimagnetic", "kind_of_order_is_decided_in_this_method": false}, "notes_on_the_results": {"notes": ["By Löwdin's projections, In1's p orbital along the axis of Vzz holds 0.41 electrons, and the two across it 0.39 each on average; In2's p orbital along the axis of Vzz holds 0.40 electrons, and the two across it 0.40 each on average. These counts move charge from anions to cations, so they compare only between sites with like neighbours, and to about 0.03 electron. In our tests an imbalance of under 0.2 electron followed the gradient poorly.", "The gradients are those of the magnetic state, whose order, uneven filling of the orbitals or slight distortion can give a site a gradient or an asymmetry that the structure's symmetry forbids. Where it makes a site's atoms differ, the largest is given. Vzz runs from +4.11 to +4.94 at Mn. An NQR line leaves out the hyperfine field of that order, which would split it.", "The remaining notes are on the crystal's structure and ground state.", "The magnetic order is undecided, since the lowest states are too close to rank with confidence.", "The electrons with a U may settle in several states, and this is the lowest that a search found in this cell."]}, "run_times": {"this_property": ["r²SCAN+U single point with electric field gradients (30 atoms, 192 k-points, spin-polarised): 94 s on 16 vCPUs (AMD EPYC).", "r²SCAN+U single point (30 atoms, 192 k-points, spin-polarised): 2.8 min on 16 vCPUs (AMD EPYC).", "Together these used 69 vCPU-minutes."]}}